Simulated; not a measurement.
{"formula": "BaCa2Mg9", "space_group": "R-3m", "property": "surface energy and work function", "of": {"face": "(0 1 -1 2)", "termination": "3 Mg, with Ca at 0.22 Å beneath it as cut"}, "method": {"name": "r²SCAN on a slab", "program": "dft", "known_error": "In our r²SCAN tests, work functions were 0.2 eV too low on average and up to 0.7 (37 faces of 16 crystals), and five elements' mean surface energies within 21% of measurement; compounds' are untested."}, "notes": ["The surface stress is rough: in our test on one face of a metal, it went from 0.8 to 1.9 N/m with the mesh and the thickness.", "The cut breaks 14.9 Mg–Mg (3.11 to 3.63 Å), 11.9 Ca–Mg (3.62 to 3.69 Å), 8.9 Ba–Mg (3.63 to 4.05 Å) and 3.0 Ca–Ca (3.87 Å) bonds per nm², for the two new faces together.", "The slab is bare and stoichiometric. A learned potential (PET-OMat) chose its cut and starting positions, from which r²SCAN relaxed it. A reconstruction may have been missed, and no other thickness was tried."], "structure": {"cell": {"a": 6.287, "c": 30.186}, "sites": [["Ba", "3a", 0, 0, 0], ["Ca", "6c", 0, 0, 0.1446], ["Mg", "3b", 0, 0, 0.5], ["Mg", "6c", 0, 0, 0.3338], ["Mg", "18h", 0.165, 0.835, 0.2488]], "relaxed_in": "r²SCAN", "starting_structure": "a calculated one from the Alexandria database", "slab": {"atoms": 36, "thickness_A": 15.4, "surface_cell": {"a": 6.29, "b": 10.7, "gamma": 90.0}}}, "values": {"surface_energy_J_per_m2": 0.72, "work_function_eV": 3.38, "tensile_surface_stress_averaged_over_directions_N_per_m": 0.2, "outer_atoms_move_out_from_slab_middle_A": {"Mg": -0.12}}, "ground_state": {"method": "r²SCAN", "program": "dft", "energy_above_hull_meV_per_atom": 6, "magnetic_order": "none"}, "run_times": {"this_property": ["The learned potential PET-OMat, first guess at the structure, which DFT may not use (12 atoms): 12 s on 4 vCPUs (AMD EPYC).", "The learned potential PET-OMat, screening and relaxations of candidate slabs, 4 runs (at most 112 atoms): from 37 s (1 face) to 4.0 min (12 faces) on 16 vCPUs, summing to 6.0 min.", "r²SCAN relaxation in a fixed cell, 6 runs (cell with vacuum, 4 steps): from 21 s (24 atoms, 36 k-points) to 2.0 min (48 atoms, 12 k-points) on 16 vCPUs, summing to 7.0 min.", "r²SCAN single point, 10 runs: from 10 s (12 atoms, 567 k-points) to 3.7 min (48 atoms, 30 k-points, cell with vacuum) on 16 vCPUs, summing to 11 min.", "Together these used 6.4 vCPU-hours.", "These runs were for 6 cuts of its faces together."]}}